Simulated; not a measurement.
{"formula": "K2Cd(SeO4)2·2H2O", "space_group": "P-1", "property": "refractive index and optical absorption", "method": {"name": "r²SCAN by independent particles, moved to HSE06's gap, without excitons, local fields, phonons or spin–orbit coupling", "program": "dft", "known_error": "In our tests on 54 crystals with direct gaps over 1.2 eV, it missed the refractive index measured below the gap by 3% on average, while Abbe numbers were about a quarter too high, and absorption near the edge was often only half the measured."}, "notes": ["The remaining notes are on the crystal's structure and ground state.", "The gap in r²SCAN is typically 20 to 30% too narrow, by our tests."], "values": {"refractive_index_at_long_wavelengths": 1.63, "electronic_permittivity": 2.64, "refractive_index_at_589_nm": 1.64, "refractive_index_at_589_nm_by_polarisation": {"at 16° from b": 1.63, "at 29° from c": 1.64, "at 30° from a": 1.65}, "birefringence_at_long_wavelengths": 0.021, "birefringence_at_589_nm": 0.022, "abbe_number": 54, "onset_of_direct_absorption_at_1_per_μm_eV": 6.1, "onset_above_band_gap_eV": 0.88, "onset_of_direct_absorption_at_10_per_μm_eV": 6.57, "direct_absorption_at_589_nm_per_μm": 0, "efficiency_of_an_ideal_solar_cell_0.5_μm_thick_by_direct_absorption_percent": 0.0}, "structure": {"cell": {"a": 6.593, "b": 7.529, "c": 11.42, "alpha": 72.03, "beta": 74.6, "gamma": 69.99}, "sites": [["K", "2i", 0.1993, 0.2502, 0.0977], ["K", "2i", 0.2677, 0.7337, 0.4228], ["Cd", "2i", 0.2489, 0.0297, 0.7515], ["H", "2i", 0.1758, 0.4271, 0.7099], ["H", "2i", 0.3053, 0.6297, 0.8413], ["H", "2i", 0.3456, 0.6887, 0.6972], ["H", "2i", 0.3641, 0.3357, 0.7918], ["Se", "2i", 0.2614, 0.769, 0.0749], ["Se", "2i", 0.2621, 0.235, 0.4162], ["O", "2i", 0.043, 0.4009, 0.3721], ["O", "2i", 0.1244, 0.8757, 0.1916], ["O", "2i", 0.1221, 0.6501, 0.0463], ["O", "2i", 0.1867, 0.0918, 0.5523], ["O", "2i", 0.2357, 0.7191, 0.7716], ["O", "2i", 0.3082, 0.32, 0.7248], ["O", "2i", 0.316, 0.9432, 0.9512], ["O", "2i", 0.3758, 0.0962, 0.3142], ["O", "2i", 0.4402, 0.3365, 0.426], ["O", "2i", 0.4984, 0.6251, 0.1129]], "relaxed_in": "r²SCAN", "starting_structure": "a measured one from the Crystallography Open Database"}, "ground_state": {"method": "r²SCAN", "program": "dft", "energy_above_hull_meV_per_atom": 0, "magnetic_order": "none"}, "notes_on_the_results": {"notes": ["Every transition is moved up by 1.25 eV, which makes the least direct gap 5.33 eV, as in HSE06. The band gap in HSE06 is 5.22 eV, and without phonons nothing is absorbed between the two.", "The transition across r²SCAN's least direct gap, at Γ, is forbidden or nearly so: its Kane energy 2|p|²/m is under 0.01 eV. The first transition at that point whose mean Kane energy is 1 eV or more lies 0.93 eV higher.", "Direct absorption that is under 1 per μm, but can still matter in a thick piece, begins at the least direct gap of 5.33 eV.", "Some polarisation reaches 1 per μm at 5.91 eV, and at 6.26 eV all of them do, a spread of 0.35 eV. The first polarisation lies at 44° from a and the last at 30° from a, 73° apart.", "Up to 12 eV, the mean ε₂, smoothed by 0.1 eV, has peaks of 1.9 at 7.9 eV and 3.0 at 10.0 eV.", "The onsets share the error of HSE06's gap. In our tests on crystals other than halides to which it gave 4 to 6 eV, HSE06 missed 14 measured band gaps by 0.4 eV on average, nearly always too narrow, and 28 edges of absorption by as much, either way."]}, "run_times": {"this_property": ["HSE06 single point with band energies (38 atoms, 18 k-points, bands at 6 k-points): 38 s on 16 vCPUs (AMD EPYC).", "r²SCAN single point with independent-particle optics (38 atoms, 40 k-points, 20-point k-mesh for the optics, 243 bands, k·p interpolation between the k-points): 47 s on 16 vCPUs (AMD EPYC).", "r²SCAN single point with independent-particle optics (38 atoms, 40 k-points, 1 k-point for the optics, 64 empty bands): 21 s on 16 vCPUs (AMD EPYC).", "Together these used 28 vCPU-minutes."]}}